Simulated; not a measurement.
{"formula": "Ag3O", "space_group": "P-31m", "property": "surface energy and work function", "of": {"face": "(1 0 -1 0)", "termination": "O, with 2 Ag at 0.10 Å beneath it as cut"}, "method": {"name": "r²SCAN on a slab", "program": "dft", "known_error": "In our r²SCAN tests, work functions were 0.2 eV too low on average and up to 0.7 (37 faces of 16 crystals), and five elements' mean surface energies within 21% of measurement; compounds' are untested."}, "notes": ["The surface stress is rough: in our test on one face of a metal, it went from 0.8 to 1.9 N/m with the mesh and the thickness.", "The cut breaks 37.8 Ag–Ag (2.97 to 3.18 Å) and 15.1 Ag–O (2.30 Å) bonds per nm², for the two new faces together.", "The slab is bare and stoichiometric. A learned potential (PET-OMat) chose its cut and starting positions, from which r²SCAN relaxed it. A reconstruction may have been missed, and no other thickness was tried.", "The remaining notes are on the crystal's structure and ground state.", "r²SCAN puts Cu's and Ag's filled d levels too high, so such a compound's gap is typically 0.6 to 1.1 eV too narrow, and can close."], "structure": {"cell": {"a": 5.322, "c": 4.972}, "sites": [["Ag", "6k", 0.3112, 0, 0.2795], ["O", "2c", "1/3", "2/3", 0]], "relaxed_in": "r²SCAN", "starting_structure": "a measured one from the Crystallography Open Database", "slab": {"atoms": 24, "thickness_A": 13.8, "surface_cell": {"a": 4.97, "b": 5.32, "gamma": 90.0}}}, "values": {"surface_energy_J_per_m2": 0.86, "work_function_eV": 4.98, "tensile_surface_stress_averaged_over_directions_N_per_m": 1.7, "outer_atoms_move_out_from_slab_middle_A": {"O": -0.01}}, "ground_state": {"method": "r²SCAN", "program": "dft", "energy_above_hull_meV_per_atom": 0, "magnetic_order": "none"}, "run_times": {"this_property": ["The learned potential PET-OMat, first guess at the structure, which DFT may not use (8 atoms): 7 s on 4 vCPUs (AMD EPYC).", "The learned potential PET-OMat, screening and relaxations of candidate slabs, 4 runs (at most 112 atoms): from 34 s (1 face) to 4.4 min (13 faces) on 16 vCPUs, summing to 6.9 min.", "r²SCAN relaxation in a fixed cell, 3 runs (cell with vacuum, 4 steps): from 13 s (24 atoms, 49 k-points) to 45 s (32 atoms, 35 k-points) on 16 vCPUs (AMD EPYC), summing to 91 s.", "r²SCAN single point, 6 runs: from 11 s (8 atoms, 1,694 k-points) to 70 s (32 atoms, 88 k-points, cell with vacuum) on 16 vCPUs (AMD EPYC), summing to 3.5 min.", "r²SCAN single point with band energies (24 atoms, 121 k-points, bands at 14 k-points, cell with vacuum): 25 s on 16 vCPUs (AMD EPYC).", "Together these used 3.3 vCPU-hours.", "These runs were for 3 cuts of its faces together."]}}